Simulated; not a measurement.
{"formula": "LiNbO3", "space_group": "R3c", "property": "second-order optical susceptibility", "method": {"name": "r²SCAN perturbation theory to third order, for the electrons at low frequency with the ions held", "program": "The DFT code, with our own scripts for the figures over directions", "known_error": "In our tests on 17 crystals with gaps over 1.5 eV in r²SCAN, a main entry was typically 15% from the one measured with infrared light and at worst 3 times it, in NaNO₂, and small entries were far rougher."}, "notes": ["The response has local fields but no excitons, and keeps r²SCAN's own gap, which is about 4.1 eV on its k-mesh, though a mesh can miss the band edges.", "d is half of χ⁽²⁾, in Voigt's notation with x along a and z along c. Symmetry, and Kleinman's at low frequency, gives the entries that aren't listed, and all change sign in the inverted crystal.", "A powder's d is Kurtz and Perry's root mean square over orientations, which ignores phase matching. The largest d is a size, without its sign.", "The remaining notes are on the crystal's structure and ground state.", "In a wide-gap oxide of Ti, V, Nb, Ta, Mo or W, the gap in r²SCAN is typically 0 to 15% below the measured edge of absorption, by our tests."], "structure": {"cell": {"a": 5.138, "c": 13.885}, "sites": [["Li", "6a", 0, 0, 0], ["Nb", "6a", 0, 0, 0.218], ["O", "18b", 0.0448, 0.3436, 0.281]], "relaxed_in": "r²SCAN", "starting_structure": "a measured one from the Crystallography Open Database"}, "values": {"powder_d_pm_per_V": 13.5, "largest_d_with_pump_and_harmonic_polarised_alike_pm_per_V": 23.4, "light_polarised_for_that_d": "along c", "d_pm_per_V": {"d33": -23.4, "d31": -6.72, "d22": -0.76}, "refractive_indices_for_light_polarised": {"across c": 2.233, "along c": 2.175}, "miller_ratio_pm_per_V": 0.227}, "measured": ["Measured: refractive index 2.2 (at 1500 nm, in the basal plane).", "Measured: refractive index 2.23 (single crystal, at 530 nm, along c, 293 K).", "Measured: refractive index 2.2967 (single crystal, at 632.8 nm, in the basal plane).", "Measured: refractive index 2.16 (single crystal, at 1060 nm, along c, 293 K).", "Measured: refractive index 2.29 (trigonal, single crystal, at 589 nm, in the basal plane)."], "ground_state": {"method": "r²SCAN", "program": "dft", "energy_above_hull_meV_per_atom": 0, "magnetic_order": "none"}, "notes_on_the_results": {"notes": ["Miller's ratio is the powder's d over the cube of the mean linear susceptibility. The run bounds its own numerical error at 0.05 pm/V in an entry of d."]}, "run_times": {"this_property": ["r²SCAN DFPT Raman tensors and χ⁽²⁾ with their ground state (10 atoms, 3×3×3 k-mesh, 6×6×6 k-mesh for the field's response in a reduced basis): 1.9 min on 16 vCPUs (AMD EPYC)."]}}